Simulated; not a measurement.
{"material": "amorphous Ni₅₁Cu₃₀P₁₉", "family": "amorphous metals", "design": {"base": "Ni", "second": "P", "second_percent": 19, "third": "Cu", "third_percent": 30, "fourth": null, "fourth_percent": 0}, "nominal_atomic_percent": {"Cu": 30.0, "Ni": 51.0, "P": 19.0}, "method": "One cell of this glass, which learned potentials quenched from the melt and DFT then relaxed. One cell's values scatter about the glass's. So fast a quench leaves more disorder than a real glass has, and the composition may really crystallise or unmix. VASP then calculated the cells in r²SCAN at one k-point, without spin. A cell counts as relaxed if no force is over 0.15 eV/Å. For the moduli, our DFT code relaxed the atoms of this cell further, to a tolerance of 0.01 eV/Å, in r²SCAN at one k-point, at VASP's volume and with spin treated as in VASP. No atom moved by more than 0.03 Å. Our DFT code then relaxed the atoms again under each of six strains, at ±1%. A cell gives no moduli if an atom then moves by over 0.15 Å. One k-point is coarse for a metal, so a finer mesh could move the moduli either way. The moduli are Voigt's averages, an upper bound. Neighbours are counted within the mean of their solid-angle shells (but within 0.4 Å of the sum of their covalent radii for a pair of B or P with B, Si, P or Ge), and their means are over the atoms. The mean bond length averages each kind of bond's median. The formation energy is from the elements' crystals and molecules, whose runs had their own cutoff and k-meshes, with no correction.", "check_against_measurements": {"summary": "Against measurements on amorphous metals, this method's mean error, and its root-mean-square error in a change, were: density 3% high and 9% (31 cases); Young's modulus 9% low and 17% (58 cases, and 2 with no value). Over amorphous materials of all sorts, they were 1% high and 2% for 50 bond lengths, and 1% high and 13% for 53 coordination numbers. No formation energy or thermal conductivity was compared. Magnetisations were compared almost only for alloys rich in Fe, Co and Ni. The spins start parallel, so a dilute alloy can keep a moment here and really be no ferromagnet, as Co₄₅Y₅₅ did, with 0.12 T. Moduli for which DFT relaxed the atoms under strain, as here, weren't compared with measurements. In those that were, a learned potential proposed how the atoms shift, which relaxes them less fully, and so gives stiffer values. So this record's method is probably further below measured moduli, on average, than that comparison shows.", "properties": {"density": {"bar": "missed, with an error in a change of 9%, against a bar of 5.5% and 80% for predicting no change", "least_change_taken_as_resolved": "10%"}, "Young's modulus": {"bar": "unchecked", "least_change_taken_as_resolved": "22%"}}}, "atoms_in_the_cell": {"Cu": 31, "Ni": 52, "P": 19}, "density_g_per_cm3": 8.19, "youngs_modulus_gpa": 89.83, "mean_coordination": 11.863, "mean_bond_length_angstrom": 2.493, "formation_energy_ev_per_atom": -0.194, "bulk_modulus_gpa": 178.892, "shear_modulus_gpa": 31.713, "failures": [], "structure_from_the_learned_potential": {"cubic_cell_side_angstrom": 10.486, "positions_angstrom": {"Cu": [[4.196, 10.036, 0.315], [2.898, 5.432, 9.405], [1.18, 4.856, 1.293], [7.192, 10.06, 5.111], [6.087, 8.54, 9.624], [2.515, 3.626, 2.982], [6.121, 4.56, 5.888], [0.158, 6.332, 2.808], [4.11, 5.387, 3.835], [9.491, 0.507, 8.99], [8.476, 5.445, 2.399], [2.87, 3.186, 8.105], [6.159, 4.908, 1.561], [6.095, 9.153, 1.552], [0.604, 2.245, 7.698], [7.77, 2.845, 2.465], [7.09, 0.388, 9.66], [2.968, 0.227, 4.59], [0.952, 10.184, 7.857], [2.535, 3.165, 0.277], [3.862, 7.59, 0.186], [2.521, 6.769, 2.459], [1.867, 7.199, 7.978], [2.309, 1.095, 9.403], [8.759, 1.334, 0.848], [8.279, 4.251, 4.59], [10.296, 3.899, 3.172], [5.426, 6.015, 9.875], [5.057, 7.012, 2.149], [4.742, 3.664, 9.644], [3.733, 5.125, 1.189]], "Ni": [[6.974, 4.59, 8.453], [6.9, 2.033, 4.695], [9.466, 3.797, 0.791], [7.906, 6.153, 6.261], [9.447, 4.837, 7.76], [9.69, 7.157, 4.785], [6.133, 1.081, 1.239], [7.573, 0.175, 2.826], [5.114, 2.734, 7.086], [8.89, 2.884, 9.072], [4.423, 2.971, 4.666], [3.046, 6.603, 5.896], [4.839, 2.994, 2.219], [1.579, 8.129, 4.227], [8.339, 9.187, 0.491], [5.463, 7.051, 5.723], [8.238, 8.056, 2.777], [3.618, 9.144, 2.646], [9.943, 7.321, 7.225], [9.588, 6.407, 0.458], [1.132, 10.247, 2.864], [5.775, 8.599, 3.842], [4.424, 5.197, 7.572], [1.457, 5.28, 4.584], [10.257, 8.42, 9.46], [4.827, 1.165, 8.984], [9.127, 9.889, 6.816], [7.19, 7.0, 0.87], [8.018, 2.956, 6.777], [4.3, 7.68, 8.076], [0.761, 4.152, 9.387], [1.489, 6.977, 0.157], [3.071, 1.206, 2.232], [2.306, 9.062, 9.462], [10.201, 3.101, 5.564], [8.025, 6.836, 8.917], [5.195, 0.532, 3.486], [6.636, 6.095, 3.783], [0.567, 0.636, 5.603], [2.091, 2.692, 5.598], [2.543, 9.004, 6.426], [9.604, 1.484, 3.586], [4.921, 9.516, 6.214], [0.518, 10.47, 0.388], [7.053, 8.451, 7.084], [0.742, 2.181, 1.705], [0.065, 8.327, 1.651], [3.203, 0.955, 6.949], [1.391, 4.884, 7.065], [6.96, 3.078, 0.102], [9.535, 9.553, 4.331], [6.76, 0.707, 7.146]], "P": [[10.081, 5.278, 5.752], [4.28, 1.807, 0.516], [3.887, 9.802, 8.21], [6.755, 2.394, 8.51], [3.278, 4.444, 5.899], [9.5, 10.077, 2.187], [0.126, 6.221, 9.032], [6.149, 3.956, 3.677], [7.884, 5.103, 10.442], [8.299, 9.072, 8.734], [2.067, 8.975, 1.147], [6.168, 6.516, 7.701], [3.777, 8.24, 4.673], [0.416, 8.801, 5.931], [5.084, 1.09, 5.619], [0.216, 2.144, 10.103], [8.833, 1.279, 5.667], [7.57, 7.818, 4.866], [1.351, 1.771, 3.786]]}}, "structure_relaxed_by_dft": {"cubic_cell_side_angstrom": 10.439, "positions_angstrom": {"Cu": [[4.198, 9.973, 0.376], [2.827, 5.392, 9.394], [1.168, 4.881, 1.186], [7.179, 10.026, 5.128], [5.955, 8.489, 9.508], [2.451, 3.683, 2.911], [6.048, 4.542, 5.834], [0.169, 6.237, 2.775], [4.122, 5.351, 3.776], [9.384, 0.496, 8.958], [8.422, 5.464, 2.377], [2.859, 3.132, 8.083], [6.115, 4.929, 1.542], [6.17, 9.159, 1.462], [0.53, 2.243, 7.662], [7.79, 2.881, 2.464], [7.045, 0.281, 9.793], [2.967, 0.278, 4.626], [0.947, 10.192, 7.837], [2.504, 3.149, 0.314], [3.796, 7.525, 0.161], [2.494, 6.774, 2.432], [1.851, 7.145, 7.965], [2.312, 1.096, 9.382], [8.719, 1.363, 0.861], [8.245, 4.239, 4.571], [10.234, 3.859, 3.122], [5.357, 5.977, 9.793], [5.036, 7.057, 2.121], [4.708, 3.634, 9.593], [3.719, 5.136, 1.187]], "Ni": [[6.913, 4.527, 8.384], [6.914, 2.015, 4.679], [9.447, 3.843, 0.756], [7.878, 6.108, 6.192], [9.412, 4.754, 7.692], [9.667, 7.134, 4.703], [6.083, 1.166, 1.321], [7.531, 0.15, 2.852], [5.164, 2.698, 7.087], [8.847, 2.879, 9.067], [4.376, 2.877, 4.628], [3.001, 6.588, 5.799], [4.749, 3.06, 2.185], [1.566, 8.158, 4.175], [8.499, 9.065, 0.475], [5.4, 7.039, 5.644], [8.174, 8.041, 2.742], [3.572, 9.183, 2.674], [9.97, 7.124, 7.118], [9.481, 6.556, 0.474], [1.15, 10.28, 2.889], [5.771, 8.628, 3.785], [4.306, 5.151, 7.51], [1.448, 5.215, 4.551], [10.213, 8.394, 9.23], [4.902, 1.14, 9.018], [9.127, 9.759, 6.807], [7.117, 7.001, 0.813], [8.007, 2.919, 6.759], [4.245, 7.593, 7.949], [0.751, 4.099, 9.305], [1.405, 7.044, 0.146], [3.041, 1.284, 2.303], [2.306, 9.046, 9.395], [10.193, 3.071, 5.495], [7.992, 6.784, 8.825], [5.174, 0.61, 3.483], [6.597, 6.067, 3.771], [0.567, 0.591, 5.568], [2.108, 2.617, 5.677], [2.519, 8.987, 6.429], [9.53, 1.472, 3.598], [4.927, 9.456, 6.221], [0.468, 10.356, 0.36], [7.001, 8.349, 7.009], [0.688, 2.144, 1.705], [0.139, 8.311, 1.864], [3.293, 0.912, 6.985], [1.414, 4.845, 7.013], [6.921, 3.091, 0.134], [9.487, 9.495, 4.309], [6.813, 0.593, 7.233]], "P": [[10.043, 5.26, 5.704], [4.211, 1.784, 0.532], [3.988, 9.716, 8.251], [6.786, 2.316, 8.524], [3.254, 4.417, 5.79], [9.48, 10.094, 2.183], [0.061, 6.151, 9.03], [6.123, 3.909, 3.642], [7.854, 5.099, 10.361], [8.17, 9.035, 8.683], [2.076, 8.989, 1.136], [6.112, 6.408, 7.602], [3.762, 8.28, 4.67], [0.429, 8.71, 5.929], [5.123, 1.063, 5.644], [0.241, 2.099, 10.038], [8.829, 1.232, 5.702], [7.547, 7.783, 4.819], [1.326, 1.849, 3.819]]}}, "run_times": ["tight r²SCAN relaxation in our DFT code, 6 runs (98 to 102 atoms): 19 to 73 s each on 16 vCPUs (AMD EPYC, Intel Xeon).", "r²SCAN relaxations in our DFT code at a strain of each sign, 31 runs (98 to 102 atoms): 39 to 137 s each on 16 vCPUs (AMD EPYC, Intel Xeon)."]}